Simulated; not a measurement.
{"formula": "Ti6ON2", "space_group": "P-31m", "property": "Bader charges", "method": {"name": "r²SCAN, with Bader's analysis of the density", "program": "our DFT code", "known_error": "In our tests on over 100 crystals, our DFT code's and VASP's mean charges of an element differed by 0.01 e in the median, and by about 0.3 e at most, in perchlorates, where our DFT code's match a calculation with all the electrons."}, "notes": ["A Bader charge is not an oxidation state: in a salt it's usually smaller, and in an alloy it also counts how the atoms share the space.", "Our own script averages the atoms' charges, and gives any maximum of the density on a bond between two like atoms of a non-metal or metalloid to those atoms.", "Electrons between the atoms, as in an electride, count as an atom's unless the density has a maximum there."], "values": {"mean_charges_e": {"Ti": 0.87, "O": -1.46, "N": -1.87}, "mean_basin_volumes_Å3": {"Ti": 12.9, "O": 10.1, "N": 11.4}}, "structure": {"cell": {"a": 5.171, "c": 4.762}, "sites": [["Ti", "6k", 0.3373, 0, 0.2528], ["O", "1a", 0, 0, 0], ["N", "2c", "1/3", "2/3", 0]], "relaxed_in": "r²SCAN", "starting_structure": "a calculated one from the Alexandria database"}, "ground_state": {"method": "r²SCAN", "program": "our DFT code", "energy_above_hull_meV_per_atom": 15, "magnetic_order": "none"}, "run_times": {"this_property": ["Our DFT code, r²SCAN single point with Bader charges (9 atoms, 1,100 k-points): 34 s on 4 vCPUs (AMD EPYC)."]}}